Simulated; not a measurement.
{"formula": "C12H14O2S", "space_group": "P-1", "property": "Bader charges", "method": {"name": "r²SCAN+rVV10, with Bader's analysis of the density", "program": "our DFT code", "known_error": "In our tests on over 100 crystals, our DFT code's and VASP's mean charges of an element differed by 0.01 e in the median, and by about 0.3 e at most, in perchlorates, where our DFT code's match a calculation with all the electrons."}, "notes": ["Sites are numbered by element in the order of the structure's list, and are given only where an element's atoms differ by 0.05 e or more.", "A Bader charge is not an oxidation state: in a salt it's usually smaller, and in an alloy it also counts how the atoms share the space.", "Our own script averages the atoms' charges, and gives any maximum of the density on a bond between two like atoms of a non-metal or metalloid to those atoms.", "The remaining notes are on the crystal's structure and ground state.", "In a crystal of molecules, the gap in r²SCAN+rVV10 was typically 35 to 45% narrower than by G₀W₀ in our tests."], "values": {"mean_charges_e": {"C": 0.04, "H": 0.05, "O": -1.25, "S": 1.36}, "charges_of_unlike_sites_e": {"C1": -0.03, "C2": -0.03, "C3": -0.01, "C4": 0.01, "C5": 0.0, "C6": -0.03, "C7": 0.41, "C8": 0.04, "C9": -0.17, "C10": -0.22, "C11": 0.0, "C12": 0.46, "H1": 0.09, "H2": 0.05, "H3": 0.03, "H4": 0.04, "H5": 0.08, "H6": 0.12, "H7": 0.08, "H8": 0.0, "H9": -0.01, "H10": 0.05, "H11": 0.0, "H12": 0.04, "H13": 0.08, "H14": 0.06, "O1": -1.34, "O2": -1.16}, "mean_basin_volumes_Å3": {"C": 9.9, "H": 6.4, "O": 16.0, "S": 16.0}}, "structure": {"cell": {"a": 7.868, "b": 8.568, "c": 8.653, "alpha": 97.72, "beta": 108.37, "gamma": 106.48}, "sites": [["C", "2i", 0.0092, 0.295, -0.0013], ["C", "2i", 0.0202, 0.832, 0.7728], ["C", "2i", 0.0749, 0.2978, 0.1701], ["C", "2i", 0.1493, 0.8342, 0.1193], ["C", "2i", 0.1793, 0.9632, 0.8889], ["C", "2i", 0.1976, 0.5501, 0.4161], ["C", "2i", 0.2386, 0.9608, 0.0587], ["C", "2i", 0.2463, 0.4421, 0.2925], ["C", "2i", 0.3126, 0.1164, 0.884], ["C", "2i", 0.3098, 0.0449, 0.5671], ["C", "2i", 0.3991, 0.6477, 0.8794], ["C", "2i", 0.437, 0.1941, 0.0453], ["H", "2i", 0.0294, 0.1714, 0.3601], ["H", "2i", 0.085, 0.3957, 0.9555], ["H", "2i", 0.0865, 0.5969, 0.3506], ["H", "2i", 0.1467, 0.4776, 0.4971], ["H", "2i", 0.1951, 0.8358, 0.2515], ["H", "2i", 0.1696, 0.9462, 0.5201], ["H", "2i", 0.2667, 0.6716, 0.8222], ["H", "2i", 0.3121, 0.52, 0.2222], ["H", "2i", 0.3237, 0.6584, 0.4966], ["H", "2i", 0.3332, 0.0985, 0.4649], ["H", "2i", 0.3536, 0.3934, 0.3633], ["H", "2i", 0.3843, 0.5802, 0.9752], ["H", "2i", 0.4233, -0.0019, 0.6255], ["H", "2i", 0.4173, 0.5681, 0.7807], ["O", "2i", 0.131, 0.2422, 0.6476], ["O", "2i", 0.3949, 0.1013, 0.1535], ["S", "2i", 0.3174, 0.2144, 0.7196]], "relaxed_in": "r²SCAN+rVV10", "starting_structure": "a measured one from the Crystallography Open Database"}, "ground_state": {"method": "r²SCAN+rVV10", "program": "our DFT code", "energy_above_hull_meV_per_atom": 175, "magnetic_order": "none"}, "notes_on_the_results": {"notes": ["The remaining notes are on the crystal's structure and ground state.", "Its volume ends 6% smaller than in the measured structure from which it began. The calculation leaves out thermal and zero-point expansion."]}, "run_times": {"this_property": ["Our DFT code, r²SCAN+rVV10 single point with Bader charges (58 atoms, 80 k-points): 33 s on 16 vCPUs (AMD EPYC)."]}}